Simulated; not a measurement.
{"formula": "Ba3MnSb2O9", "space_group": "C2/c", "property": "relaxed structure and formation energy", "method": {"name": "r²SCAN+U (U = 1.7 eV on Mn)", "program": "dft", "known_error": "On oxides and halides with a U in our tests, it missed measured formation enthalpies by 0.03 eV per atom and volumes by 1% on average. Its competing phases and elements may have used one too. Put on one zero, their energies agreed within 0.13 meV per atom in nine of ten, but about one magnetic run in fifty ended in another state."}, "notes": ["A learned potential took the relaxation's first steps, and DFT finished it. No distortion of lower symmetry was looked for, except any that an order of spins or orbitals brings, so the crystal may be unstable against one.", "The values with spin–orbit coupling rest on a further run, with no atom moved and the spins started along c. All the others leave it out.", "The hull is built from a list of measured and predicted phases of these elements, in the same method. Most of those were relaxed by a learned potential and then loosely by DFT, which in a few left the potential's cell as it was.", "The energies of the metals with a U, and of O₂, F₂ and Cl₂, each have a shift that is fitted to measured formation enthalpies.", "A label such as Ba1 counts that element's sites, in the structure's order.", "The formation energy is relative to bcc Ba, Mn's fitted energy, rhombohedral Sb and O₂'s fitted energy.", "Our list of phases has no other structure of this formula, so none was compared.", "Its gap is called direct or indirect in the zone of the magnetic cell, which is twice as large as the crystal's primitive cell and folds its bands.", "In our tests on oxides of divalent Mn or Ni, the gap in r²SCAN with a U was mostly too narrow, by up to 1.8 eV.", "r²SCAN+U can choose the wrong magnetic order, or give one to a crystal that really has none."], "caution": "Some of these results are doubtful; see the notes after them.", "structure": {"cell": {"a": 5.917, "b": 10.242, "c": 14.63, "beta": 90.76}, "sites": [["Ba", "4e", 0, 0.0014, 0.25], ["Ba", "8f", 0.0052, 0.333, 0.5889], ["Mn", "4a", 0, 0, 0], ["Sb", "8f", 0.0087, 0.3337, 0.1526], ["O", "4e", 0, 0.4813, 0.25], ["O", "8f", 0.0188, 0.171, 0.0858], ["O", "8f", 0.2245, 0.4144, 0.4219], ["O", "8f", 0.2209, 0.2602, 0.2555], ["O", "8f", 0.2382, 0.0855, 0.9076]], "relaxed_in": "r²SCAN+U (U = 1.7 eV on Mn)", "before_relaxation": {"source": "a calculated one from the Materials Project", "space_group": "C2/c", "cell": {"a": 5.996, "b": 10.37, "c": 14.829, "beta": 91.15}, "sites": [["Ba", "4e", 0, 0.0027, 0.25], ["Ba", "8f", 0.0064, 0.3327, 0.5881], ["Mn", "4a", 0, 0, 0], ["Sb", "8f", 0.0118, 0.3338, 0.1528], ["O", "4e", 0, 0.4816, 0.25], ["O", "8f", 0.0262, 0.1707, 0.086], ["O", "8f", 0.2175, 0.4143, 0.4249], ["O", "8f", 0.2205, 0.2604, 0.2579], ["O", "8f", 0.2314, 0.0858, 0.9051]]}}, "values": {"formation_energy_eV_per_atom": -2.481, "energy_above_hull_meV_per_atom": 0, "band_gap_eV": 2.27, "gap_is_direct": true, "least_direct_gap_eV": 2.27, "density_g_per_cm3": 6.4, "volume_Å3_per_atom": 14.77, "magnetic_order": "antiferromagnetic", "kind_of_order_is_decided_in_this_method": true, "net_moment_μB_per_formula_unit": 0.0, "formation_energy_with_spin_orbit_eV_per_atom": -2.475, "band_gap_with_spin_orbit_eV": 2.27, "dimensions_of_bonding": 3, "is_polar": false, "nearest_neighbours_Å": {"Sb–O": 1.93, "Mn–O": 2.15, "Ba–O": 2.83}, "neighbours": {"Ba1": "12 O at 2.83 to 3.14 Å [BaO₁₂ anticuboctahedron]", "Ba2": "12 O at 2.88 to 3.18 Å [BaO₁₂ cuboctahedron]", "Mn": "6 O (2 at 2.15 and 4 at 2.16 Å) [MnO₆ octahedron]", "Sb": "6 O at 1.93 to 2.09 Å [SbO₆ octahedron, angles 78 to 96°]", "O1 and O4": "2 Sb at 2.07 to 2.09 Å (87° apart) and 4 Ba at 2.94 to 3.13 Å", "O2, O3 and O5": "1 Sb at 1.93 Å, 1 Mn at 2.15 to 2.16 Å (Sb–O–Mn 168 to 177°) and 4 Ba at 2.83 to 3.18 Å"}, "shortest_distances_of_other_pairs_Å": {"Sb–Sb": 2.85, "Ba–Sb": 3.53, "Ba–Mn": 3.65}, "lowest_mixture_of_other_formulas": [{"formula": "Ba2MnSbO6", "space_group": "I4/mmm", "share_of_atoms": 0.667, "formation_energy_eV_per_atom": -2.499, "structure_is_from": "OQMD"}, {"formula": "Ba2Sb2O5", "space_group": "Pnma", "share_of_atoms": 0.15, "formation_energy_eV_per_atom": -2.358, "structure_is_from": "the Materials Project"}, {"formula": "BaSb2O6", "space_group": "P-31m", "share_of_atoms": 0.1, "formation_energy_eV_per_atom": -2.174, "structure_is_from": "the Materials Project"}, {"formula": "Ba4Sb2O9", "space_group": "P6_3/m", "share_of_atoms": 0.083, "formation_energy_eV_per_atom": -2.574, "structure_is_by_analogy": true}], "energy_above_that_mixture_meV_per_atom": -29}, "measured": ["The measured magnetic order is antiferromagnetic, in a 120° pattern, at 5 K, by neutron diffraction, on a single crystal (Shu et al., arXiv:2306.05802, 2023).", "A real order can be non-collinear, or repeat over a longer distance than any of the few arrangements that are calculated."], "notes_on_the_results": {"notes": ["Through its 12 O, Ba1 shares faces with 6 Ba, 2 Mn and 6 Sb, and corners with 12 Ba. Through its 12 O, Ba2 shares faces with 7 Ba, 3 Mn and 4 Sb, and corners with 9 Ba and 3 Sb. Through its 6 O, Mn shares faces with 8 Ba, and corners with 6 Sb. Through its 6 O, Sb shares faces with 7 Ba and 1 Sb, and corners with 3 Ba and 3 Mn.", "The relaxed crystal is itself among the listed phases, one from the Materials Project, and the Materials Project or the COD lists a sample in its space group.", "A non-collinear magnetic order, of which none was calculated, is likely to be lower.", "Occupations of the d shells' natural orbitals, out of 1 for each spin, with U = 1.7 eV on Mn: Mn, majority 1.00 × 3, 0.97 × 2 and minority 0.09 × 2, 0.04 × 3."]}, "run_times": {"relaxation_and_ground_state": ["The learned potential PET-OMat, first guess at the structure, which DFT may not use (30 atoms): 9 s on 4 vCPUs (AMD EPYC).", "r²SCAN+U single point, 17 runs (spin-polarised): from 10 s (30 atoms, 24 k-points, light settings) to 55 s (60 atoms, 48 k-points) on 16 vCPUs (AMD EPYC), summing to 6.0 min.", "r²SCAN+U relaxation (30 atoms, 24 k-points, spin-polarised, 6 steps): 22 s on 16 vCPUs (AMD EPYC).", "r²SCAN+U single point with band energies, 3 runs (60 atoms, spin-polarised): from 38 s (8 k-points, bands at 11 k-points) to 1.8 min (48 k-points, bands at 46 k-points) on 16 vCPUs (AMD EPYC), summing to 3.4 min.", "r²SCAN+U+SOC single point with band energies (60 atoms, 8 k-points, bands at 11 k-points): 9.2 min on 32 vCPUs (AMD EPYC).", "Together these used 7.5 vCPU-hours."]}}